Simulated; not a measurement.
{"material": "amorphous SiO₂/largely crystalline HfO₂ with an oxide layer of 50% Pr and 50% Ti, at 3.6×10¹⁴ cations/cm²", "family": "thinner and thicker dipole layers between amorphous silica and largely crystalline hafnia", "design": {"dopant": "Pr", "codopant": "Ti", "share": 50, "cations": 4}, "added_cations_1e14_per_cm2": {"Pr": 1.81, "Ti": 1.81}, "method": "Learned potentials made this structure. NEP89 quenched the two films, and PET-MAD relaxed them, and then, with every mass set to 25 u, melted the middle of the stack at 5000 K, held it at 3200 K for 4.5 ps, cooled it to 1400 K in 9 ps and then to 100 K, and relaxed it. r²SCAN in our DFT code at 500 eV (PAW, Γ point, dipole correction) then relaxed it for up to 12 steps, towards 0.12 eV/Å. Atoms tagged 0 stayed where the potentials put them, and those tagged 2 moved as one body. The undoped stacks' and crystalline oxides' values were calculated beforehand in our DFT code, with the same PAW files. A threshold shift is the vacuum step of a blank, which is the same stack with a layer of HfO₂, less this stack's. The learned potential is poor for open 4f shells, so it melted La in place of Pr, and only the DFT relaxation tells the two apart. There Pr is trivalent, with its 4f electrons held in the core, so their levels are left out of the gap. The blank's layer has as many cations as this one. What HSE06 adds to the blank is taken from a blank with eight. No cell was tested for whether bonds still join the silica to the hafnia.", "check_against_measurements": "At this dose the method failed its check. With La, Al and Y, mean shifts from the blank were 0.165 V off, where predicting no shift gives 0.166, though the three came out in the measured order. From the stack with no layer, which wasn't the check's zero, they were 0.05 V off. The measured values were interpolated or scaled from other doses, and the other elements and quantities are unchecked at this one. No measured shift was compared for Pr. Measured with Ti alone, in other stacks: about +0.25 V for 1 nm of its oxide (Maeng et al., Applied Physics Letters 96, 082905, 2010).", "limits": "There is no silicon channel, gate metal or fixed charge, and the layer was put at the interface by hand. The potentials have no explicit long-range electrostatics. PET-MAD's energies favour large dipoles more than r²SCAN's do, so it probably exaggerates differences between layers. The slab's free faces can set its gap. The melt's height is fixed by an assumed volume for each oxide, which the added thickness mostly repeats.", "note": "This is one small glass. Its step scatters from glass to glass by 0.6 to 1.2 V, depending on the layer, so only the mean of many is a prediction. A state's shares are as our DFT code divides it among the atoms, and another division would give other shares.", "caution": "Some of these results are doubtful; see the notes after them.", "zero_of_the_shifts": "The blank only adds HfO₂ to HfO₂, which should shift nothing, yet its vacuum step lies 0.21 ± 0.05 V from that of the stack with no layer, for an unknown cause. So the zero of these shifts is unsure by about that much, and those from the blank were mostly more negative than the measured ones.", "threshold_shift_of_all_cells_V": {"mean": -0.266, "standard_error": 0.067, "cells": 128, "mean_from_the_stack_with_no_layer": -0.053}, "r2SCAN": {"vacuum_step_hafnia_less_silica_eV": -1.174, "slab_gap_eV": 3.544, "highest_filled_state_shares": {"Si": 0.03, "O": 0.96, "Hf": 0.0, "Ti": 0.0, "Pr": 0.01}, "lowest_empty_state_shares": {"Si": 0.0, "O": 0.23, "Hf": 0.06, "Ti": 0.7, "Pr": 0.01}, "threshold_shift_V": -0.647, "largest_force_left_eV_per_angstrom": 0.545, "dopants": {"Pr": {"effective_coordination_number": 5.05, "oxygen_bond_angstrom": 2.398, "share_of_its_oxygens_on_Si": 0.6, "share_of_its_oxygens_on_Hf": 0.4}, "Ti": {"effective_coordination_number": 3.62, "oxygen_bond_angstrom": 1.829, "share_of_its_oxygens_on_Si": 0.25, "share_of_its_oxygens_on_Hf": 0.62}}, "Si_O_Si_bridges": 41, "oxygens_on_one_Si": 13, "O_O_bonds": 0}, "structure_from_the_learned_potentials": {"cell_angstrom": [10.5, 10.5, 28.0], "elements": "Si Si Si O O O O O Si O O O O O O O O O Si O Si O O O Si O O O O O Si O Si O O Si Si O Si Si Si O O O Si O O O Si O O Si O Si Si O O O O O O O O Si O O O Si Si O Si Si Hf O O Hf Hf O Hf O O O O O O Hf O Hf O Hf Hf O O Hf Hf O O O O Hf O O Hf O O O O Hf Hf Hf O Hf O O O O O Hf O O O O O Hf O Hf Hf O Hf O O O Hf O Hf O O O O O Hf O O O O O Ti Ti O Pr O Pr O O O", "tags": "10100011001001011011010010101011010110001111011001101101000110010101100012212221222112122222121212221112112111221111212111212122111122222121112111111111111", "positions_angstrom": [[5.447, 9.43, 10.749], [5.356, 6.507, 5.99], [5.519, 1.589, 9.304], [4.18, 5.397, 5.829], [1.628, 4.806, 5.758], [1.114, 8.47, 7.924], [1.885, 2.566, 9.871], [5.713, 3.683, 11.974], [8.049, 5.33, 6.202], [6.78, 2.412, 8.655], [0.887, 5.837, 16.498], [6.089, 2.103, 6.138], [2.906, 4.525, 8.054], [2.909, 1.488, 12.185], [0.042, 10.028, 6.126], [0.342, 0.894, 10.89], [6.167, 9.149, 12.162], [6.75, 5.894, 5.397], [3.103, 5.574, 9.256], [3.97, 10.058, 13.77], [1.043, 8.726, 6.332], [5.672, 8.105, 9.781], [2.514, 9.02, 5.773], [9.442, 9.755, 8.458], [0.421, 1.871, 9.617], [4.476, 9.098, 7.676], [3.848, 9.472, 10.924], [7.927, 3.803, 6.711], [1.406, 10.066, 13.029], [8.487, 1.21, 6.907], [9.298, 3.962, 10.921], [8.245, 3.718, 12.098], [0.017, 8.71, 9.082], [0.23, 4.2, 11.707], [3.513, 2.834, 6.117], [3.024, 7.822, 18.082], [6.93, 3.379, 13.061], [0.571, 7.324, 5.672], [4.574, 1.642, 6.49], [4.758, 7.742, 8.51], [3.061, 2.449, 10.959], [3.016, 3.978, 11.79], [4.495, 2.385, 10.291], [4.743, 0.788, 16.956], [0.358, 5.767, 6.111], [9.62, 2.788, 9.847], [0.635, 8.991, 10.587], [5.62, 6.753, 7.573], [9.351, 6.058, 8.637], [1.878, 5.719, 10.331], [8.898, 5.139, 9.893], [4.083, 9.208, 6.096], [4.455, 5.215, 10.116], [1.59, 5.019, 11.765], [9.804, 0.37, 7.33], [9.652, 7.415, 9.394], [4.896, 7.964, 5.371], [0.142, 5.61, 7.732], [4.504, 1.344, 8.094], [6.071, 0.277, 10.042], [1.661, 5.96, 13.047], [0.369, 1.413, 8.034], [4.37, 0.25, 5.672], [4.623, 4.779, 11.664], [9.456, 5.36, 5.376], [9.35, 9.888, 12.555], [3.315, 7.041, 8.677], [0.221, 10.054, 11.78], [2.783, 0.555, 13.483], [8.207, 6.273, 7.523], [3.06, 4.377, 6.43], [7.349, 2.369, 7.119], [6.51, 7.461, 17.143], [9.95, 5.196, 22.573], [6.453, 8.002, 22.628], [8.166, 10.045, 18.45], [1.203, 9.154, 22.197], [9.952, 10.445, 22.574], [8.2, 3.903, 22.202], [9.889, 3.718, 18.678], [1.202, 7.684, 20.806], [1.2, 5.159, 20.615], [2.95, 5.196, 22.568], [3.295, 4.53, 15.009], [9.862, 1.208, 15.272], [2.952, 1.32, 21.098], [1.56, 8.164, 17.487], [8.204, 9.152, 22.201], [6.448, 2.753, 22.629], [6.451, 1.316, 21.103], [1.201, 3.904, 22.196], [8.199, 2.432, 20.815], [8.107, 3.376, 16.949], [2.952, 6.57, 21.098], [8.182, 4.889, 18.466], [4.71, 10.409, 20.616], [8.171, 8.691, 16.847], [2.952, 8.006, 22.624], [4.707, 5.16, 20.617], [4.702, 3.903, 22.199], [6.435, 8.994, 18.623], [2.876, 3.81, 18.563], [1.164, 9.963, 18.624], [8.202, 7.683, 20.812], [7.966, 0.873, 16.984], [0.01, 8.858, 15.512], [8.201, 5.156, 20.618], [5.162, 5.768, 14.819], [9.943, 7.548, 17.075], [2.934, 2.155, 17.166], [4.704, 7.684, 20.81], [9.949, 1.317, 21.101], [3.049, 6.359, 18.798], [8.267, 6.227, 16.971], [4.62, 5.983, 12.698], [6.47, 6.275, 18.955], [8.201, 10.407, 20.619], [6.402, 2.21, 17.382], [6.451, 5.194, 22.575], [9.941, 0.984, 18.854], [1.096, 3.099, 16.938], [2.923, 1.074, 18.896], [1.2, 10.409, 20.614], [9.743, 2.175, 17.165], [9.955, 8.005, 22.624], [4.734, 10.099, 18.542], [4.705, 9.154, 22.199], [1.199, 2.432, 20.807], [1.059, 4.767, 18.325], [4.681, 3.239, 16.999], [6.396, 1.012, 19.011], [10.048, 6.265, 18.865], [6.453, 6.567, 21.102], [4.702, 2.434, 20.809], [9.951, 6.568, 21.1], [6.452, 10.444, 22.577], [2.953, 10.446, 22.567], [6.442, 3.699, 18.804], [2.95, 2.756, 22.622], [9.92, 8.94, 18.616], [4.732, 4.767, 18.478], [1.32, 0.463, 16.927], [9.952, 2.755, 22.626], [6.163, 7.451, 15.108], [3.286, 7.072, 14.928], [4.396, 8.284, 17.355], [2.099, 5.77, 14.972], [0.642, 0.026, 15.202], [5.232, 5.758, 16.823], [3.464, 8.15, 12.7], [6.99, 1.845, 13.524], [7.424, 10.138, 13.778], [2.232, 1.27, 14.799], [6.577, 4.437, 14.241], [2.992, 9.043, 19.195]]}, "structure_after_r2SCAN": {"cell_angstrom": [10.5, 10.5, 28.0], "elements": "Si Si Si O O O O O Si O O O O O O O O O Si O Si O O O Si O O O O O Si O Si O O Si Si O Si Si Si O O O Si O O O Si O O Si O Si Si O O O O O O O O Si O O O Si Si O Si Si Hf O O Hf Hf O Hf O O O O O O Hf O Hf O Hf Hf O O Hf Hf O O O O Hf O O Hf O O O O Hf Hf Hf O Hf O O O O O Hf O O O O O Hf O Hf Hf O Hf O O O Hf O Hf O O O O O Hf O O O O O Ti Ti O Pr O Pr O O O", "tags": "10100011001001011011010010101011010110001111011001101101000110010101100012212221222112122222121212221112112111221111212111212122111122222121112111111111111", "positions_angstrom": [[5.503, 9.424, 10.797], [5.356, 6.507, 5.99], [5.522, 1.584, 9.303], [4.18, 5.397, 5.829], [1.628, 4.806, 5.758], [1.114, 8.47, 7.924], [1.868, 2.61, 9.798], [5.733, 3.745, 11.84], [8.049, 5.33, 6.202], [6.78, 2.412, 8.655], [0.533, 5.783, 16.13], [6.089, 2.103, 6.138], [2.906, 4.525, 8.054], [2.874, 1.577, 12.14], [0.042, 10.028, 6.126], [0.472, 0.874, 10.858], [6.258, 9.134, 12.21], [6.75, 5.894, 5.397], [3.08, 5.585, 9.219], [4.182, 10.457, 13.886], [1.043, 8.726, 6.332], [5.68, 8.131, 9.771], [2.514, 9.02, 5.773], [9.442, 9.755, 8.458], [0.425, 1.865, 9.601], [4.476, 9.098, 7.676], [3.936, 9.43, 11.118], [7.927, 3.803, 6.711], [1.61, 10.052, 12.982], [8.487, 1.21, 6.907], [9.286, 3.91, 10.89], [8.242, 3.728, 12.089], [0.017, 8.71, 9.082], [0.239, 4.101, 11.632], [3.513, 2.834, 6.117], [2.728, 7.743, 17.629], [6.889, 3.319, 12.945], [0.571, 7.324, 5.672], [4.574, 1.642, 6.49], [4.758, 7.742, 8.51], [3.038, 2.49, 10.884], [2.994, 4.029, 11.678], [4.484, 2.399, 10.26], [4.462, 0.735, 16.596], [0.358, 5.767, 6.111], [9.564, 2.686, 9.862], [0.684, 8.954, 10.559], [5.62, 6.753, 7.573], [9.351, 6.058, 8.637], [1.791, 5.68, 10.193], [8.918, 5.093, 9.861], [4.083, 9.208, 6.096], [4.461, 5.238, 10.019], [1.533, 5.026, 11.634], [9.804, 0.37, 7.33], [9.641, 7.417, 9.394], [4.896, 7.964, 5.371], [0.142, 5.61, 7.732], [4.504, 1.344, 8.094], [6.067, 0.283, 10.057], [1.471, 6.037, 12.844], [0.369, 1.413, 8.034], [4.37, 0.25, 5.672], [4.595, 4.796, 11.545], [9.456, 5.36, 5.376], [9.646, 9.966, 12.667], [3.315, 7.041, 8.677], [0.426, 10.034, 11.738], [2.856, 0.668, 13.449], [8.207, 6.273, 7.523], [3.06, 4.377, 6.43], [7.349, 2.369, 7.119], [6.22, 7.359, 16.796], [9.666, 5.09, 22.142], [6.17, 7.897, 22.198], [7.868, 9.973, 18.005], [0.92, 9.048, 21.767], [9.668, 10.34, 22.144], [7.917, 3.798, 21.772], [9.646, 3.61, 18.287], [0.918, 7.579, 20.376], [0.917, 5.054, 20.184], [2.667, 5.091, 22.138], [3.003, 4.442, 14.65], [9.597, 1.196, 14.793], [2.668, 1.215, 20.668], [1.268, 8.128, 17.034], [7.92, 9.048, 21.771], [6.165, 2.648, 22.199], [6.167, 1.212, 20.673], [0.918, 3.799, 21.766], [7.916, 2.327, 20.385], [7.89, 3.246, 16.567], [2.669, 6.465, 20.668], [7.927, 4.758, 18.057], [4.427, 10.304, 20.186], [7.845, 8.608, 16.371], [2.669, 7.901, 22.194], [4.424, 5.055, 20.186], [4.419, 3.798, 21.769], [6.163, 8.895, 18.227], [2.619, 3.704, 18.148], [0.872, 9.884, 18.191], [7.919, 7.578, 20.382], [7.652, 0.724, 16.438], [-0.358, 8.874, 15.153], [7.917, 5.051, 20.188], [4.883, 5.393, 14.64], [9.64, 7.446, 16.686], [2.69, 2.084, 16.708], [4.421, 7.579, 20.38], [9.666, 1.212, 20.671], [2.728, 6.279, 18.356], [7.976, 6.134, 16.585], [4.522, 5.958, 12.609], [6.221, 6.162, 18.571], [7.918, 10.302, 20.189], [6.15, 2.121, 16.92], [6.168, 5.089, 22.145], [9.603, 0.888, 18.443], [0.834, 3.077, 16.516], [2.598, 0.944, 18.434], [0.917, 10.304, 20.184], [9.569, 2.075, 16.745], [9.671, 7.9, 22.194], [4.438, 10.008, 18.132], [4.422, 9.048, 21.769], [0.916, 2.327, 20.377], [0.795, 4.678, 17.932], [4.445, 3.191, 16.509], [6.171, 0.912, 18.563], [9.761, 6.174, 18.46], [6.17, 6.462, 20.672], [4.419, 2.329, 20.379], [9.668, 6.463, 20.67], [6.169, 10.338, 22.147], [2.67, 10.341, 22.137], [6.177, 3.575, 18.376], [2.666, 2.651, 22.192], [9.605, 8.847, 18.189], [4.457, 4.618, 18.125], [0.828, 0.445, 16.525], [9.669, 2.65, 22.196], [5.794, 7.23, 14.765], [2.992, 7.012, 14.864], [4.12, 8.249, 16.948], [1.818, 5.759, 14.684], [0.36, -0.049, 14.716], [4.9, 5.724, 16.572], [4.151, 8.334, 13.161], [6.915, 1.781, 13.341], [7.631, 10.218, 13.868], [2.121, 1.364, 14.691], [6.437, 4.252, 14.203], [2.694, 8.929, 18.781]]}, "notes_on_the_results": {"known_limit": "Where our DFT code holds a lanthanide's 4f shell in the core, it uses pslibrary's PAW files with an added f projector. That projector was set by agreement with VASP, so a repeat in VASP isn't wholly independent. "}, "run_times": ["melt and quench of 2 cells with the learned potential PET-MAD, 64 runs (155 atoms): 2,982 to 7,378 s each on 4 vCPUs (AMD EPYC, Intel Xeon).", "r²SCAN relaxation in our DFT code, 128 runs (155 atoms): 131 to 1,157 s each on 16 vCPUs (AMD EPYC, Intel Xeon).", "HSE06 single point in our DFT code, 4 runs (155 atoms): 582 to 663 s each on 16 vCPUs (AMD EPYC)."]}